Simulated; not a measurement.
{"formula": "CuMn(PO4)2", "space_group": "P2_1/m", "property": "relaxed structure and formation energy", "method": {"name": "r²SCAN", "program": "dft", "known_error": "On oxides and halides in our tests, it missed measured formation enthalpies by 0.07 eV per atom and volumes by 1% on average. Its competing phases and elements may have used any of our builds. Put on one zero, their energies agreed within 0.13 meV per atom in nine of ten, but about one magnetic run in fifty ended in another state."}, "notes": ["A learned potential took the relaxation's first steps, and DFT finished it. No distortion of lower symmetry was looked for, except any that an order of spins or orbitals brings, so the crystal may be unstable against one.", "The hull is built from a list of measured and predicted phases of these elements, in the same method. Most of those were relaxed by a learned potential and then loosely by DFT, which in a few left the potential's cell as it was.", "In our tests the cohesive energies of 22 transition metals missed by 0.4 eV per atom on average, and a compound carries its elements' errors in proportion.", "A label such as P1 counts that element's sites, in the structure's order.", "Our list of phases has no other structure of this formula, so none was compared.", "r²SCAN binds monovalent Cu in oxides too weakly against divalent Cu and the metal, by about 0.1 eV for each Cu atom in our test against measurement. So it makes Cu₂O unstable against CuO and Cu, though the real one is stable.", "r²SCAN can choose the wrong magnetic order, or give one to a crystal that really has none."], "caution": "Some of these results are doubtful; see the notes after them.", "values": {"formation_energy_eV_per_atom": -1.959, "energy_above_hull_meV_per_atom": 48, "cohesive_energy_eV_per_atom": 5.01, "band_gap_eV": 0.45, "gap_is_direct": false, "least_direct_gap_eV": 0.83, "density_g_per_cm3": 3.99, "volume_Å3_per_atom": 10.71, "magnetic_order": "antiferromagnetic", "kind_of_order_is_decided_in_this_method": true, "net_moment_μB_per_formula_unit": 0.0, "dimensions_of_bonding": 3, "is_polar": false, "nearest_neighbours_Å": {"P–O": 1.5, "Mn–O": 1.85, "Cu–O": 1.86}, "neighbours": {"Cu": "6 O (4 at 1.86 to 2.04 and 2 at 2.34 Å) [CuO₆ octahedron, uneven bonds, angles 64 to 113°]", "Mn": "6 O at 1.85 to 1.96 Å [MnO₆ octahedron, angles 72 to 113°]", "P1 and P2": "4 O at 1.50 to 1.57 Å", "O1 and O3": "1 P at 1.52 to 1.55 Å and 1 Mn at 1.85 to 1.88 Å (P–O–Mn 129 to 143°)", "O2 and O4": "1 P at 1.50 to 1.51 Å and 1 Cu at 1.86 to 1.90 Å (P–O–Cu 124 to 138°)", "O5": "1 P at 1.57 Å, 1 Mn at 1.96 Å and 1 Cu at 2.04 Å", "O6": "1 P at 1.57 Å, 1 Mn at 1.94 Å (P–O–Mn 127°) and 1 Cu at 2.34 Å"}, "shortest_distances_of_other_pairs_Å": {"Cu–Mn": 3.63}, "lowest_mixture_of_other_formulas": [{"formula": "Cu2P2O7", "space_group": "C2/c", "share_of_atoms": 0.458, "formation_energy_eV_per_atom": -1.811, "structure_is_from": "the Materials Project"}, {"formula": "MnP2O7", "space_group": "P-1", "share_of_atoms": 0.417, "formation_energy_eV_per_atom": -2.223, "structure_is_from": "the Materials Project"}, {"formula": "MnO2", "space_group": "P4_2/mnm", "share_of_atoms": 0.125, "formation_energy_eV_per_atom": -2.008, "structure_is_from": "the Materials Project"}], "energy_above_that_mixture_meV_per_atom": 48}, "structure": {"cell": {"a": 4.705, "b": 5.709, "c": 9.573, "beta": 91.69}, "sites": [["Cu", "2e", 0.083, 0.25, 0.2255], ["Mn", "2e", 0.4474, 0.25, 0.7228], ["P", "2e", 0.6009, 0.25, 0.4134], ["P", "2e", 0.8829, 0.25, 0.9059], ["O", "2e", 0.1962, 0.25, 0.8717], ["O", "2e", 0.281, 0.25, 0.3968], ["O", "2e", 0.6824, 0.25, 0.5709], ["O", "2e", 0.8479, 0.25, 0.061], ["O", "4f", 0.2902, 0.5478, 0.1692], ["O", "4f", 0.2588, 0.5336, 0.6579]], "relaxed_in": "r²SCAN", "before_relaxation": {"source": "a calculated one from the Materials Project", "space_group": "P2_1/m", "cell": {"a": 5.16, "b": 6.049, "c": 10.104, "beta": 94.21}, "sites": [["Cu", "2e", 0.1502, 0.25, 0.1867], ["Mn", "2e", 0.4106, 0.25, 0.6973], ["P", "2e", 0.5862, 0.25, 0.3965], ["P", "2e", 0.9444, 0.25, 0.8872], ["O", "2e", 0.2319, 0.25, 0.8592], ["O", "2e", 0.2872, 0.25, 0.3607], ["O", "2e", 0.6204, 0.25, 0.5496], ["O", "2e", 0.9188, 0.25, 0.0389], ["O", "4f", 0.2205, 0.5559, 0.1791], ["O", "4f", 0.2804, 0.5467, 0.6618]]}}, "notes_on_the_results": {"notes": ["The crystal's relaxation moved far from the starting structure.", "Through its 6 O, Cu shares an edge with 1 P, and corners with 4 Mn and 4 P. Through its 6 O, Mn shares an edge with 1 P, and corners with 4 Cu and 4 P. Through its 4 O, P1 shares an edge with 1 Cu, and corners with 1 Cu and 3 Mn. Through its 4 O, P2 shares an edge with 1 Mn, and corners with 3 Cu and 1 Mn.", "The formation energy is relative to fcc Cu, antiferromagnetic δ-Mn (lower in r²SCAN than its usual form), black P (measured enthalpies usually start from red P or else from white P, which lies higher) and O₂ molecules.", "In rougher runs, whose k-points may differ, another magnetic order lies only 2.0 meV per Cu or Mn atom above the one that is given, and has a gap in r²SCAN that is about 0.5 eV wider.", "The band gap is indirect, from the zone-boundary point k = (0.5, 0, −0.5) to the zone-boundary point k = (0.5, 0.5, −0.5). The least direct gap lies at a point near k = (0.26, 0.5, −0.32). Here k is in the reciprocal axes of the conventional cell.", "Without a U, the gap in r²SCAN of a compound with moments on an open d shell can be several times too narrow."]}, "run_times": {"relaxation_and_ground_state": ["The learned potential PET-OMat, first guess at the structure, which DFT may not use (24 atoms): 15 s on 4 vCPUs (AMD EPYC).", "r²SCAN single point, 6 runs (24 atoms): from 13 s (48 k-points, light settings) to 2.1 min (192 k-points, spin-polarised) on 4 vCPUs, summing to 6.5 min.", "r²SCAN single point, 25 runs (spin-polarised, light settings): from 6 s (24 atoms, 48 k-points) to 40 s (48 atoms, 36 k-points) on 16 vCPUs, summing to 7.2 min.", "r²SCAN relaxation (24 atoms, 140 k-points, spin-polarised, 12 steps): 61 s on 16 vCPUs (AMD EPYC).", "r²SCAN relaxation (24 atoms, 72 k-points, spin-polarised, 2 steps): 57 s on 4 vCPUs (Intel Xeon 6975P-C).", "r²SCAN relaxation, 2 runs (24 atoms, 72 k-points, spin-polarised): 4 s (6 steps) and 5 s (5 steps) on one H100 GPU.", "r²SCAN single point with band energies, 2 runs (24 atoms, 144 k-points, spin-polarised): 41 s (bands at 61 k-points) and 73 s (bands at 159 k-points) on 16 vCPUs (AMD EPYC).", "r²SCAN single point with band energies (24 atoms, 144 k-points, bands at 10 k-points, spin-polarised): 78 s on 4 vCPUs (Intel Xeon 6975P-C).", "Together these used 3.3 vCPU-hours and 10 s of an H100."]}}